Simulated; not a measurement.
{"formula": "Ge", "space_group": "P6_3/mmc", "property": "point defect", "of": {"defect": "As on Ge's site", "site": ["Ge", "4f", "1/3", "2/3", 0.1559]}, "method": {"name": "HSE06 supercell at one k-point, with the atoms held where r²SCAN left them after a search in PBEsol, and corrected for its size", "program": "VASP 6.6.1, with our DFT code for the band gap and the permittivities, and pydefect 0.10.1 for the correction", "known_error": "Twenty donors' levels were 0.13 eV from measured ones on average, but the eight deeper than 0.1 eV were 0.3 off and the worst 1.2."}, "notes": ["Only the nearest neighbours are listed, so longer bonds may be left out.", "A shallow level's depth isn't the hybrid's own, since the model takes its mass and permittivity from the study in r²SCAN."], "caution": "Some of these results are doubtful; see the notes after them.", "values": {"host_band_gap_eV": 0.57, "stable_charges": [1, 0], "transition_levels": [{"charges": "+1/0", "above_valence_band_eV": 0.57, "below_conduction_band_eV": 0.0, "kind": "shallow donor"}]}, "measured": ["Measured on Ge (diamond, Fd-3m): defect level below the conduction band 0.014 eV (for As, donor).", "Measured on Ge (Fd-3m): defect level below the conduction band 0.013 eV (for As, shallow donor).", "Measured on Ge (Fd-3m): defect level below the conduction band 0.013 eV (for As, donor, substitutional).", "Measured on Ge (diamond, Fd-3m): defect level below the conduction band 0.013 eV (for As, donor)."], "structure": {"cell": {"a": 4.004, "c": 13.144}, "sites": [["Ge", "4e", 0, 0, 0.0932], ["Ge", "4f", "1/3", "2/3", 0.1559]], "relaxed_in": "r²SCAN", "starting_structure": "a calculated one from the Materials Project"}, "ground_state": {"method": "r²SCAN", "program": "our DFT code", "energy_above_hull_meV_per_atom": 8, "magnetic_order": "none"}, "notes_on_the_results": {"notes": ["Charges from +1 to −1 were calculated, in a supercell of 56 atoms whose images lie 10.6 Å apart. There, at one mean-value k-point, away from Γ, VASP relaxed ten defect structures with PBEsol, and then, with r²SCAN, the best at each charge that the defect held. A relaxation stops, often at its first step in the second functional, once it is predicted to gain under 4 meV more in the first or 8 meV in the second, and that gain is counted. One that runs out of steps may have up to 50 meV left. The size correction (after Kumagai and Oba) uses a static permittivity of 14.6 to 15.7 by axis, from our DFT code's perturbation theory with r²SCAN. That functional gives this crystal a direct gap of only 0.27 eV, so the permittivity is a rough one, from a coarse k-mesh that avoids the points of high symmetry. Of two sites it is on the one that is lowest at a charge of +1, by 0.02 eV in PBEsol. Its other charges were started only there, and on another site its levels may differ.", "VASP then ran HSE06 on two of the defect's structures and on the perfect cell, with the atoms held. Those are the states that were stable in r²SCAN or might become so, and the hybrid hasn't tested any other charge. The valence-band top is the perfect cell's highest level, moved by r²SCAN's step from its k-point to the true top, and the gap of 0.6 eV is HSE06's by our DFT code.", "As the Fermi level rises through the gap, the defect's charge goes from +1 to 0. (+1/0) is shallow: no deeper state of its electron was found, and a hydrogen-like model with a calculated band mass of 0.13 free-electron masses binds it by under 0.01 eV. No negative state was found to be stable in the gap.", "Counting from the valence-band top, the study from r²SCAN's energies, in the same gap, has (+1/0) shallow, under 0.01 eV from the conduction-band bottom by a hydrogen-like model.", "At a charge of +1, it has 4 Ge at 2.48 to 2.52 Å, where Ge had 4 Ge at 2.46 Å.", "In HSE06 some of the charge is in a band at a charge of 0, so that state is left out.", "At a charge of −1 the extra electrons spread widely from each of the search's usual starting structures that settled in PBEsol, whose conduction band lies too low. So three distorted starting structures were relaxed again at a k-point where that band lies 0.62 eV higher. The lowest structure that kept those electrons localised was relaxed in r²SCAN at the usual k-point, and kept them there too.", "These further numbers aren't settled. A state at a charge of 0 isn't counted, since some of the charge is in a band. If it is counted, then by HSE06's own states, at +1 and 0, (+1/0) lies 0.12 eV inside the conduction band. The energy of so spread an electron depends on the cell. At its one k-point, the perfect crystal's lowest empty level lies 0.41 eV above the conduction-band bottom, and the electron gains up to 0.10 eV by exchange with itself.", "The remaining notes are on the crystal's structure and ground state.", "Another structure of this formula, a measured one (COD 9011999) in space group Fd-3m, lies 7 meV per atom below the crystal.", "In r²SCAN, a gap as narrow as this crystal's is often half the real one, or less."]}, "run_times": {"this_property": ["Our DFT code, r²SCAN single point (8 atoms, 72 k-points): 5 s on 4 vCPUs (AMD EPYC).", "Our DFT code, HSE06 single point with band energies, 2 runs (8 atoms, 98 k-points): 35 s (bands at 1 k-point) and 49 s (bands at 3 k-points) on 16 vCPUs (AMD EPYC).", "Our DFT code, r²SCAN single point with band energies (8 atoms, 147 k-points, bands at 4 k-points): 6 s on 4 vCPUs (AMD EPYC).", "Our DFT code, r²SCAN DFPT permittivity and Born charges with their ground state (8 atoms, 72 k-points): 4.7 min on 4 vCPUs (AMD EPYC).", "Our DFT code, r²SCAN DFPT Γ-point phonons with their ground state (8 atoms, 72 k-points): 3.4 min on 16 vCPUs (AMD EPYC).", "pydefect, finite-size charge corrections, 11 runs: 2 to 3 s each on 4 vCPUs, summing to 28 s.", "Its runs, timed or not, include those on the perfect crystal, and the semilocal search for the defect's structures."]}}